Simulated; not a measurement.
{"formula": "Nb3V8W", "space_group": "P3m1", "property": "plasma frequency and Fermi velocity", "method": {"name": "r²SCAN", "program": "The DFT code and BoltzTraP2 26.3.1", "known_error": "In our tests on 28 metals, its plasma frequencies missed the measured ones by 13% in the median and were mostly too high, most of all in the magnets Fe and FeSn, at 1.7 and 2.6 times the measured."}, "notes": ["BoltzTraP2 interpolated the bands from 991 irreducible k-points. The sums over the Fermi surface are at 300 K, without spin–orbit coupling. The plasma frequency is Drude's, unscreened. All electrons are taken to have one mean free path λ, which isn't calculated. Correlations that make electrons heavier are left out."], "values": {"plasma_frequency_eV": 2.94, "rms_fermi_velocity_1e5_m_per_s": 2.89, "resistivity_times_mean_free_path_1e-16_ohm_m2": 17.5, "lowest_plasma_frequency_eV": 2.09, "highest_plasma_frequency_eV": 3.28, "resistivity_times_mean_free_path_along_best_axis_1e-16_ohm_m2": 14.2, "resistivity_times_mean_free_path_along_worst_axis_1e-16_ohm_m2": 32.3}, "structure": {"cell": {"a": 5.048, "c": 8.056}, "sites": [["Nb", "1a", 0, 0, 0], ["Nb", "1a", 0, 0, 0.3796], ["Nb", "1b", "1/3", "2/3", 0.5048], ["V", "1c", "2/3", "1/3", 0.4411], ["V", "1c", "2/3", "1/3", 0.9401], ["V", "3d", 0.4973, 0.5027, 0.187], ["V", "3d", 0.8356, 0.1644, 0.6937], ["W", "1b", "1/3", "2/3", 0.8797]], "relaxed_in": "r²SCAN", "starting_structure": "a calculated one from the Open Quantum Materials Database"}, "ground_state": {"method": "r²SCAN", "program": "dft", "energy_above_hull_meV_per_atom": 7, "magnetic_order": "none"}, "notes_on_the_results": {"notes": ["The plasma frequency is 3.28 eV in the ab plane and 2.09 along c, with a root mean square of 2.94. On their own k-mesh, these sums have 0.58 states per eV and atom at the Fermi level.", "The resistivity times λ is 14.2 × 10⁻¹⁶ Ω m² in the ab plane and 32.3 along c, with a harmonic mean of 17.5."]}, "run_times": {"this_property": ["r²SCAN single point with band energies (12 atoms, 288 k-points, bands at 54 k-points): 32 s on 4 vCPUs (AMD EPYC).", "r²SCAN single point with band energies, 6 runs (12 atoms, 288 k-points): from 16 s (bands at 147 k-points) to 52 s (bands at 991 k-points) on 16 vCPUs (AMD EPYC), summing to 3.4 min.", "BoltzTraP2, band interpolation and Boltzmann transport, 4 runs (12 atoms, 9 bands): from 4 s (54 irreducible k-points) to 9 s (991 irreducible k-points) on 4 vCPUs (AMD EPYC), summing to 21 s.", "Together these used 57 vCPU-minutes."]}}